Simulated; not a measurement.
{"formula": "Zr2RuRh", "space_group": "P4/mmm", "property": "relaxed structure and formation energy", "method": {"name": "r²SCAN", "program": "dft", "known_error": "On alloys and other crystals with few anions or none in our tests, it missed measured formation enthalpies by 0.05 eV per atom and volumes by 1.5% on average. Its competing phases and elements may have used any of our builds. Put on one zero, their energies agreed within 0.13 meV per atom in nine of ten, but about one magnetic run in fifty ended in another state."}, "notes": ["A learned potential took the relaxation's first steps, and DFT finished it. No distortion of lower symmetry was looked for, except any that an order of spins or orbitals brings, so the crystal may be unstable against one.", "The hull is built from a list of measured and predicted phases of these elements, in the same method. Most of those were relaxed by a learned potential and then loosely by DFT, which in a few left the potential's cell as it was.", "In our tests the cohesive energies of 22 transition metals missed by 0.4 eV per atom on average, and a compound carries its elements' errors in proportion.", "The states at the Fermi level are averaged over about 0.1 eV.", "The formation energy is relative to ω-Zr (lower in r²SCAN than its usual form), hcp Ru and fcc Rh."], "structure": {"cell": {"a": 4.615, "c": 3.28}, "sites": [["Zr", "2e", 0, 0.5, 0.5], ["Ru", "1a", 0, 0, 0], ["Rh", "1c", 0.5, 0.5, 0]], "relaxed_in": "r²SCAN", "before_relaxation": {"source": "a calculated one from the Alexandria database", "space_group": "P4/mmm", "cell": {"a": 4.659, "c": 3.277}, "sites": [["Zr", "2e", 0, 0.5, 0.5], ["Ru", "1a", 0, 0, 0], ["Rh", "1c", 0.5, 0.5, 0]]}}, "values": {"formation_energy_eV_per_atom": -0.747, "energy_above_hull_meV_per_atom": 48, "cohesive_energy_eV_per_atom": 6.53, "band_gap_eV": 0.0, "states_at_fermi_level_per_eV_per_atom": 0.77, "unenhanced_sommerfeld_coefficient_mJ_per_K2_per_mol_of_atoms": 1.81, "density_g_per_cm3": 9.18, "volume_Å3_per_atom": 17.47, "magnetic_order": "none", "dimensions_of_bonding": 3, "is_polar": false, "nearest_neighbours_Å": {"Zr–Rh": 2.83, "Zr–Ru": 2.83}, "neighbours": {"Zr": "4 Ru at 2.83 Å, 4 Rh at 2.83 Å and 6 Zr (4 at 3.26 and 2 at 3.28 Å)", "Ru": "8 Zr at 2.83 Å, 4 Rh at 3.26 Å and 2 Ru at 3.28 Å", "Rh": "8 Zr at 2.83 Å, 4 Ru at 3.26 Å and 2 Rh at 3.28 Å"}, "lowest_mixture_of_other_formulas": [{"formula": "ZrRh", "space_group": "Pnma", "share_of_atoms": 0.5, "formation_energy_eV_per_atom": -0.871, "structure_is_from": "the Materials Project"}, {"formula": "ZrRu", "space_group": "Pm-3m", "share_of_atoms": 0.5, "formation_energy_eV_per_atom": -0.72, "structure_is_from": "the Materials Project"}], "energy_above_that_mixture_meV_per_atom": 48}, "notes_on_the_results": {"notes": ["Another structure of this formula, one built by analogy with a form of Zr₂TcRh, in space group Fm-3m, lies 7 meV per atom above the crystal.", "No lower state came from starting with parallel or opposed spins. The first, coarse run had moments, which died in the relaxation."]}, "run_times": {"relaxation_and_ground_state": ["The learned potential PET-MAD, first guess at the structure, which DFT may not use (4 atoms): 18 s on 4 vCPUs (AMD EPYC).", "r²SCAN single point, 16 runs: from 6 s (4 atoms, 448 k-points, light settings) to 43 s (8 atoms, 224 k-points, spin-polarised, light settings) on 4 vCPUs (Intel Xeon), summing to 5.0 min.", "r²SCAN relaxation, 2 runs (4 atoms, 504 k-points, spin-polarised, 6 steps): 23 to 74 s each on 4 vCPUs (Intel Xeon).", "r²SCAN relaxation (4 atoms, 2,800 k-points, 5 steps): 25 s on 16 vCPUs (Intel Xeon).", "r²SCAN single point with band energies (4 atoms, 576 k-points, bands at 282 k-points): 9 s on 4 vCPUs (Intel Xeon).", "Together these used 35 vCPU-minutes."]}}